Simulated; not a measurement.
{"formula": "Ni2ZnSn", "space_group": "Fm-3m", "property": "orbital make-up of the electronic states", "method": {"name": "r²SCAN, with Löwdin's projections of the states", "program": "our DFT code", "known_error": "In our tests on 61 crystals, our DFT code and VASP agreed within 0.05 eV on a centre and 1 point on a share nine times in ten, but another choice of orbitals often changes a share by 10 to 60% of itself, and typically moves a centre by 0.1 eV, or by 0.3 for an early metal's d and 0.7 for a metal's p."}, "notes": ["Our DFT code projects the states on free atoms' orbitals, made orthogonal by Löwdin's method, and our own script averages over energy, so counts and shares are approximate.", "A shell's centre is the mean energy of the middle 80% of its filled states, over all its element's atoms, and its marks are the means around their 10% and 90% points. Its count includes its share of the bonds, so a formally empty shell has one too.", "In our tests against measurement (in arXiv:1505.05245 and arXiv:2007.11150), r²SCAN put the d states of Zn and Cd 1.6 to 3.2 eV too high.", "Energies are from the Fermi level, and states are counted down to −12 eV, or −17 for Zn 3d, Sn 5s and Sn 5p. A shell may have gaps between its marks, so its centre is a mean and needn't be a level. Weight in a distant band can pull a mark far out, and the centre too.", "Densities of states are of both spins, and are converged to about 5%, except beside narrow peaks and in dips. Those at the Fermi level are averaged over about 0.1 eV, so beside a steep edge they take in its tail.", "The rest of the states lies in shells that aren't named, such as most elements' outer s, or in no orbital, as between the atoms. Most metals' empty p shells aren't projected on, so their neighbours' counts and shares take in part of that weight.", "These states are calculated without spin–orbit coupling, which would split Sn 5p."], "structure": {"cell": {"a": 5.988}, "sites": [["Ni", "8c", 0.25, 0.25, 0.25], ["Zn", "4a", 0, 0, 0], ["Sn", "4b", 0.5, 0.5, 0.5]], "relaxed_in": "r²SCAN", "starting_structure": "a calculated one from the Alexandria database"}, "values": {"filled_shells": {"Ni 3d": {"electrons_per_atom": 9.1, "centre_eV": -1.96, "lower_mark_eV": -3.5, "upper_mark_eV": -0.9}, "Zn 3d": {"electrons_per_atom": 10.0, "centre_eV": -7.77, "lower_mark_eV": -8.0, "upper_mark_eV": -7.3}, "Sn 5s": {"electrons_per_atom": 1.5, "centre_eV": -8.85, "lower_mark_eV": -10.9, "upper_mark_eV": -4.8}, "Sn 5p": {"electrons_per_atom": 3.4, "centre_eV": -4.47, "lower_mark_eV": -7.7, "upper_mark_eV": -1.4}}, "states_at_the_fermi_level_per_eV_per_atom": 0.42, "mean_states_per_eV_per_atom_in_ranges_from_the_fermi_level": {"−1.5 to 0 eV": 0.93, "−0.3 to 0 eV": 0.49, "0 to 0.3 eV": 0.37, "0 to 1.5 eV": 0.26}, "shares_at_the_fermi_level_percent": {"Ni 3d": 59, "Sn 5p": 22, "Sn 5s": 3, "Zn 3d": 1, "the rest": 16}, "states_at_the_fermi_level_per_eV_per_atom_of_its_element": {"Ni 3d": 0.5, "Zn 3d": 0.01, "Sn 5s": 0.05, "Sn 5p": 0.36}}, "ground_state": {"method": "r²SCAN", "program": "our DFT code", "energy_above_hull_meV_per_atom": 74, "magnetic_order": "none"}, "notes_on_the_results": {"notes": ["Within 1.5 eV of the Fermi level the density of states, per eV and atom and averaged over about 0.1 eV, is highest (3.80) at the lower end of that range. Within 1.5 eV of the Fermi level it is lowest (0.16) at the upper end of that range."]}, "run_times": {"this_property": ["Our DFT code, r²SCAN single point with density of states (4 atoms, 10×10×10 k-mesh, 19×19×19 k-mesh for the density of states): 14 s on 4 vCPUs (AMD EPYC)."]}}